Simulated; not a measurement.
{"material": "amorphous Sn₀.₉La₀.₁O₁.₉₅ on SiGe", "family": "amorphous insulators on silicon, germanium and other cubic channels", "design": {"channel": "SiGe", "host": "Sn", "guest": "La", "share": 0.1, "nitrogen": 0}, "what": "one cell of amorphous Sn₀.₉La₀.₁O₁.₉₅", "formula": "La4Sn33O72", "method": "Quenched from the melt with the learned potential PET-MAD, which also gave the vibrations, and relaxed with its cell in r²SCAN (our DFT code). The gap with vibrations is from one snapshot, so its difference from the gap at rest is noisy. A gap is at Γ. It passes over one filled level for every 20 anions, and up to as many empty ones that are spread over fewer than ten atoms. The optical permittivity is from r²SCAN in VASP.", "check_against_measurements": {"summary": "This method failed its check, against internal photoemission from one group on 12 channels and photoemission from seven groups on silicon. Between channels, a change in the insulator's conduction edge over the channel's valence edge was 0.68 eV off (root mean square), where 0.5 was allowed and predicting no change gives 0.70. A change of insulator was 0.69 eV off for electrons, against 0.64, and 0.87 for holes, against 0.92. Without silica, both were about twice as far off as predicting no change. Against internal photoemission, the conduction edges of insulators other than silica lay 0.5 eV too low on silicon, on average, and 0.5 eV too high on germanium. Barriers for holes were 0.7 eV too high on average, and Al₂O₃'s and HfO₂'s on silicon 0.9 to 2.3 eV too high. Nine of the alloy channels weren't compared, SiGe among them. The channel's gap, which the barrier for electrons subtracts, is unchecked, as are the density, the permittivity and the bonds.", "properties": {}}, "caveats": ["By our own rule, a cell is partly crystallised if its cations' strongest Bragg peak is over half a perfect crystal's. Glassy ones have 0.15 to 0.4 of it, and some lie between.", "The hybrid's gaps of these glasses can miss those of real films by about 2 eV either way. Silica's is 9.9 eV against a measured 8.9 (Afanas'ev and Stesmans, 2000)."], "quench_ps": 15.0, "partly_crystallised": false, "density_g_cm3": 5.897, "optical_permittivity_zz": 3.871, "gap_ev": {"r2scan": 1.855, "hse06": 2.834, "dielectric_dependent_pbe0": 3.64, "dielectric_dependent_pbe0_with_vibrations": 3.396}, "cations": {"La": {"anions_around": 7.5, "median_bond_angstrom": 2.545}, "Sn": {"anions_around": 5.576, "median_bond_angstrom": 2.053}}, "largest_force_left_ev_angstrom": 0.024, "structure_from_learned_potential": {"lattice_angstrom": [[11.623, 0.0, 0.0], [0.0, 11.623, 0.0], [0.0, 0.0, 11.623]], "sites_fractional": [["O", 0.2238, 0.3902, 0.6704], ["O", 0.4347, 0.4506, 0.4372], ["O", 0.2815, 0.7252, 0.7334], ["O", 0.9431, 0.4048, 0.9011], ["O", 0.6477, 0.4558, 0.6419], ["O", 0.8746, 0.9931, 0.6574], ["Sn", 0.6775, 0.1262, 0.9201], ["Sn", 0.337, 0.2917, 0.1407], ["Sn", 0.4267, 0.5102, 0.9928], ["O", 0.8187, 0.227, 0.9647], ["Sn", 0.3236, 0.0236, 0.228], ["O", 0.1038, 0.452, 0.1203], ["O", 0.5939, 0.2412, 0.0158], ["Sn", 0.1211, 0.774, 0.6882], ["Sn", 0.9907, 0.5248, 0.011], ["O", 0.8229, 0.7692, 0.4354], ["Sn", 0.4127, 0.6317, 0.477], ["O", 0.5817, 0.523, 0.1241], ["O", 0.0967, 0.8759, 0.8234], ["O", 0.5239, 0.1922, 0.5371], ["Sn", 0.9025, 0.1459, 0.5768], ["Sn", 0.9041, 0.7026, 0.2802], ["Sn", 0.5296, 0.3669, 0.5542], ["O", 0.7334, 0.1875, 0.2312], ["O", 0.308, 0.8518, 0.2889], ["O", 0.4558, 0.3208, 0.7054], ["Sn", 0.5125, 0.0367, 0.4564], ["O", 0.4085, 0.6778, 0.0309], ["O", 0.8107, 0.7789, 0.1464], ["O", 0.736, 0.6331, 0.2899], ["La", 0.7777, 0.5619, 0.5231], ["O", 0.5653, 0.5173, 0.8828], ["O", 0.1777, 0.9964, 0.1268], ["O", 0.8673, 0.8079, 0.9066], ["Sn", 0.2384, 0.8968, 0.4583], ["O", 0.6428, 0.4049, 0.3907], ["Sn", 0.7775, 0.2968, 0.3662], ["O", 0.3494, 0.9158, 0.8536], ["O", 0.7235, 0.6787, 0.7153], ["La", 0.0375, 0.4192, 0.5923], ["O", 0.364, 0.4622, 0.162], ["O", 0.6395, 0.9258, 0.4419], ["O", 0.1639, 0.255, 0.8731], ["Sn", 0.6495, 0.7739, 0.3691], ["Sn", 0.3827, 0.8626, 0.6905], ["Sn", 0.4996, 0.1426, 0.7217], ["La", 0.748, 0.3905, 0.8228], ["O", 0.4843, 0.9946, 0.629], ["O", 0.0217, 0.8224, 0.276], ["O", 0.0221, 0.6394, 0.8953], ["Sn", 0.8712, 0.6583, 0.8107], ["O", 0.9893, 0.1457, 0.2693], ["Sn", 0.5729, 0.1527, 0.1594], ["Sn", 0.1184, 0.1938, 0.3743], ["O", 0.231, 0.9267, 0.6311], ["O", 0.4098, 0.9027, 0.0899], ["O", 0.0869, 0.8133, 0.5137], ["O", 0.9304, 0.0213, 0.4457], ["O", 0.9148, 0.2611, 0.7144], ["O", 0.5518, 0.0221, 0.8579], ["O", 0.6402, 0.7889, 0.9901], ["O", 0.8737, 0.5162, 0.7031], ["Sn", 0.4133, 0.7568, 0.1838], ["Sn", 0.4945, 0.8755, 0.9378], ["O", 0.3179, 0.5014, 0.8482], ["O", 0.5885, 0.6629, 0.4853], ["O", 0.1482, 0.0148, 0.3583], ["O", 0.8818, 0.3476, 0.2316], ["O", 0.6552, 0.2077, 0.768], ["Sn", 0.9222, 0.8771, 0.5273], ["O", 0.0619, 0.2046, 0.5357], ["Sn", 0.9926, 0.2409, 0.8826], ["Sn", 0.6976, 0.6504, 0.1009], ["O", 0.9217, 0.5747, 0.162], ["O", 0.3871, 0.8047, 0.5148], ["O", 0.4438, 0.5687, 0.6439], ["O", 0.11, 0.3669, 0.3783], ["O", 0.8971, 0.0071, 0.1162], ["O", 0.7945, 0.0045, 0.891], ["O", 0.7596, 0.1866, 0.4938], ["Sn", 0.0152, 0.456, 0.2685], ["O", 0.0973, 0.602, 0.6787], ["O", 0.0309, 0.2094, 0.0492], ["Sn", 0.5086, 0.4621, 0.2747], ["O", 0.2542, 0.5954, 0.5163], ["Sn", 0.0346, 0.9811, 0.2238], ["O", 0.4339, 0.6288, 0.303], ["O", 0.9744, 0.5809, 0.3832], ["O", 0.9363, 0.7818, 0.6824], ["O", 0.7938, 0.5765, 0.964], ["O", 0.5831, 0.7802, 0.2114], ["Sn", 0.3062, 0.3228, 0.8099], ["Sn", 0.2671, 0.5581, 0.6877], ["Sn", 0.5698, 0.6199, 0.7469], ["Sn", 0.7784, 0.9015, 0.0313], ["O", 0.4901, 0.2921, 0.2352], ["La", 0.2098, 0.0443, 0.9187], ["O", 0.3448, 0.033, 0.4217], ["O", 0.5035, 0.0504, 0.2786], ["O", 0.6548, 0.0213, 0.0695], ["O", 0.5094, 0.7782, 0.7826], ["O", 0.3764, 0.3399, 0.9774], ["O", 0.0232, 0.0784, 0.8414], ["Sn", 0.8848, 0.193, 0.1309], ["O", 0.3861, 0.1294, 0.0977], ["O", 0.2537, 0.1984, 0.2636], ["Sn", 0.9347, 0.9363, 0.8104], ["O", 0.3478, 0.152, 0.7999], ["O", 0.8738, 0.3922, 0.473]]}, "structure_after_r2scan": {"lattice_angstrom": [[12.379, -0.374, 0.172], [-0.374, 11.83, -0.211], [0.172, -0.211, 10.834]], "sites_fractional": [["O", 0.2378, 0.378, 0.6542], ["O", 0.4598, 0.4544, 0.4372], ["O", 0.2559, 0.7251, 0.7335], ["O", 0.0138, 0.4074, 0.8602], ["O", 0.6299, 0.4858, 0.6501], ["O", 0.9184, 0.96, 0.6479], ["Sn", 0.7033, 0.1368, 0.9065], ["Sn", 0.3549, 0.2701, 0.1122], ["Sn", 0.4056, 0.5187, 0.9836], ["O", 0.8455, 0.2202, 0.97], ["Sn", 0.2956, 0.0099, 0.211], ["O", 0.1257, 0.511, 0.1227], ["O", 0.6335, 0.2614, 0.0151], ["Sn", 0.0934, 0.7343, 0.7118], ["Sn", 0.0308, 0.5312, 0.9842], ["O", 0.8121, 0.7562, 0.4358], ["Sn", 0.4082, 0.6303, 0.4813], ["O", 0.5519, 0.5279, 0.107], ["O", 0.0822, 0.8789, 0.807], ["O", 0.5396, 0.1886, 0.5318], ["Sn", 0.9396, 0.1088, 0.5629], ["Sn", 0.8756, 0.6842, 0.2507], ["Sn", 0.5475, 0.364, 0.5477], ["O", 0.7556, 0.1914, 0.2522], ["O", 0.2677, 0.8277, 0.2768], ["O", 0.4687, 0.3254, 0.7062], ["Sn", 0.5162, 0.0317, 0.4426], ["O", 0.3908, 0.68, 0.0331], ["O", 0.7765, 0.7951, 0.1652], ["O", 0.7107, 0.6262, 0.2771], ["La", 0.7937, 0.562, 0.549], ["O", 0.5373, 0.5539, 0.8729], ["O", 0.1539, 0.9831, 0.115], ["O", 0.8679, 0.8211, 0.9268], ["Sn", 0.2403, 0.8932, 0.4579], ["O", 0.6688, 0.3803, 0.4202], ["Sn", 0.8002, 0.2939, 0.4039], ["O", 0.3556, 0.9179, 0.865], ["O", 0.7205, 0.7018, 0.7193], ["La", 0.0388, 0.3845, 0.6261], ["O", 0.3423, 0.4389, 0.1515], ["O", 0.6372, 0.9299, 0.4264], ["O", 0.179, 0.2368, 0.8755], ["Sn", 0.6542, 0.7724, 0.381], ["Sn", 0.3726, 0.8592, 0.6889], ["Sn", 0.5068, 0.1445, 0.7203], ["La", 0.6738, 0.4203, 0.8619], ["O", 0.4838, 0.9928, 0.6233], ["O", 0.9912, 0.8078, 0.2822], ["O", 0.0047, 0.6617, 0.8852], ["Sn", 0.8419, 0.6684, 0.8341], ["O", 0.0059, 0.144, 0.2734], ["Sn", 0.6122, 0.1832, 0.173], ["Sn", 0.1338, 0.218, 0.3542], ["O", 0.253, 0.9498, 0.6323], ["O", 0.4152, 0.9076, 0.1102], ["O", 0.1024, 0.8011, 0.5262], ["O", 0.9483, 0.9836, 0.4221], ["O", 0.9554, 0.2114, 0.7194], ["O", 0.5571, 0.0453, 0.8664], ["O", 0.6282, 0.8183, 0.9936], ["O", 0.8303, 0.5105, 0.7598], ["Sn", 0.3946, 0.7582, 0.1953], ["Sn", 0.4968, 0.8978, 0.9395], ["O", 0.2876, 0.4911, 0.8602], ["O", 0.5742, 0.6771, 0.5079], ["O", 0.1613, 0.0101, 0.3549], ["O", 0.8951, 0.3477, 0.2581], ["O", 0.6566, 0.2223, 0.7618], ["Sn", 0.9472, 0.8362, 0.5051], ["O", 0.082, 0.1935, 0.5241], ["Sn", 0.0125, 0.241, 0.8958], ["Sn", 0.6509, 0.675, 0.1031], ["O", 0.9212, 0.5604, 0.1254], ["O", 0.3772, 0.798, 0.5068], ["O", 0.4258, 0.5833, 0.6575], ["O", 0.1038, 0.3808, 0.3722], ["O", 0.8957, 0.0117, 0.1292], ["O", 0.7884, 0.9997, 0.8719], ["O", 0.8061, 0.161, 0.5038], ["Sn", 0.0179, 0.4672, 0.2587], ["O", 0.0992, 0.5675, 0.686], ["O", 0.0306, 0.2784, 0.0766], ["Sn", 0.4757, 0.4666, 0.2566], ["O", 0.2586, 0.5759, 0.5062], ["Sn", 0.0255, 0.972, 0.242], ["O", 0.4082, 0.619, 0.2973], ["O", 0.9449, 0.5832, 0.3689], ["O", 0.9314, 0.7275, 0.6586], ["O", 0.7441, 0.6034, 0.9741], ["O", 0.5582, 0.7686, 0.2292], ["Sn", 0.3115, 0.3122, 0.7929], ["Sn", 0.2616, 0.551, 0.6873], ["Sn", 0.5675, 0.6461, 0.7198], ["Sn", 0.77, 0.919, 0.0432], ["O", 0.4939, 0.3009, 0.2122], ["La", 0.2126, 0.0352, 0.8925], ["O", 0.3621, 0.0042, 0.3869], ["O", 0.5229, 0.0845, 0.2723], ["O", 0.6724, 0.0482, 0.0707], ["O", 0.5018, 0.7934, 0.7737], ["O", 0.4066, 0.3394, 0.9498], ["O", 0.022, 0.0725, 0.9095], ["Sn", 0.8997, 0.1954, 0.1462], ["O", 0.3497, 0.1087, 0.0631], ["O", 0.2692, 0.2019, 0.2605], ["Sn", 0.9393, 0.9476, 0.8276], ["O", 0.354, 0.1495, 0.7796], ["O", 0.8828, 0.3983, 0.5192]]}, "run_times": ["r²SCAN and HSE06 on the channel's crystal in our DFT code (8 atoms): 40 s on 16 vCPUs (AMD EPYC).", "melt, quench and vibrations of the glass with PET-MAD, 6 runs (109 atoms): 833 to 1,962 s each on 4 vCPUs (AMD EPYC, Intel Xeon).", "r²SCAN relaxation of the glass in our DFT code, 6 runs (109 atoms): 320 to 971 s each on 16 vCPUs (Intel Xeon).", "levels of the glass in our DFT code, once with HSE06 and twice with dielectric-dependent PBE0, 6 runs (109 atoms): 353 to 1,019 s each on 16 vCPUs (AMD EPYC, Intel Xeon).", "melt and quench of the insulator on the channel with PET-MAD, 10 runs (228 atoms): 591 to 2,009 s each on 16 vCPUs (AMD EPYC, Intel Xeon).", "r²SCAN relaxation of the stack in our DFT code, 10 runs (228 atoms): 285 to 948 s each on 16 vCPUs (AMD EPYC, Intel Xeon)."]}